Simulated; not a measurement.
{"property": "binding energies and charge levels of a defect pair", "host": "silicon", "formula": "Si", "space_group": "Fd-3m", "defect": "Se on a site of Si next to an interstitial H", "symbol": "Se_Si–H_i", "method": "The defects' values and the gaps are calculated by DFT, and not measured. The main ones are the hybrid HSE06's, with r²SCAN's beside them where those were obtained. The program is the DFT code, a plane-wave PAW code, at 420 eV, with one mean-value k-point in each supercell. In every functional the cell is held at r²SCAN's lattice, and the host's sites and the distances between them are r²SCAN's. At each charge r²SCAN relaxed many starts in the small cell (sites, bonds made or broken, spins and random moves), and the best of those in the main cell. HSE06 then relaxed the best few at the charges that might be stable, with further starts where a carrier might settle on one atom. In the main cell the lowest states' energies add r²SCAN's change from that k-point to a 2×2×2 mesh. Charged cells have Kumagai and Oba's correction (Phys. Rev. B 89, 195205), by our own code, with the static permittivity. Band edges are the perfect crystal's in the same functional, a hybrid's from a coarse mesh plus r²SCAN's change to a fine one, and they aren't shifted to the measured gap. As a check of the size, r²SCAN's lowest structures were relaxed again in the large cell. There is no spin–orbit coupling, dispersion term or vibrational energy. Each run's spin is collinear and fixed. Open shells with no net spin were tried only on dangling bonds in a covalent crystal, or where some moments had turned over by themselves. Holes on separate anions were mostly tried only with parallel spins, so their net spin is undecided.", "known_error": "Against 60 measured levels of pairs, most of them in Si and none a deep one in an oxide, this method's HSE06 missed by 0.09 eV on average and by at most 0.42, so close levels or spins may be in the wrong order, and 14 of the 60 came out metastable or at or beyond a band's edge. Against 18 measured binding energies HSE06 missed by 0.21 eV on average and by at most 0.74, nearly always binding too strongly. Other functionals' values weren't checked against measurements. Levels in wide-gap oxides and nitrides are probably less sure, since they move with the share of exact exchange. The large cell moved about 95% of r²SCAN's levels and bindings by 0.09 eV or less, though it tends to move a layered host's further. Searching 61 defects again, with three times the random moves, found a lower state in HSE06 for 5 of them, by 0.2 to 0.5 eV, and at 7 of 183 stable charges.", "definitions": "The two parts are nearest neighbours of their kinds of site, and an interstitial lies beside its partner or on an atom beside it. A binding energy is the separate parts' energy less the pair's, so it's positive where they attract. At a fixed charge the parts share it in the cheapest way that their counted states allow, which may leave a hole (h⁺) or an electron (e⁻) to the crystal. At a given Fermi level each has its own stable charge, and electrons come and go at that level. A neutral defect is the lowest of its neutral state and its charged ones with their carriers given to the crystal, at the band's edge or self-trapped. Each charge has the lowest sites, shape and spin that were found for it, so a level may join states on unlike sites. Levels are thermodynamic. Stable charges, structures and unlabelled values are HSE06's. A level at or just beyond an edge is of a localised state, and may lie inside the real gap, above all where HSE06's is too narrow. Another functional's values are for the same charges, from its own valence band, and may lie outside its own gap. They're left out where no such state was obtained in it, or its lowest isn't counted. A state isn't counted if a carrier has over 30% of its weight spread on the far half of the atoms, so shallow, hydrogen-like levels are missing, and such a donor or acceptor shows as charged across the gap. Nor is one in which the host breaks down at an extreme charge, by joining its anions with more holes than the parts bring or by further atoms leaving their sites, though most that have a milder charge's shape do count, as do most pairs with v_O at +2. Such states weren't searched in full. A state's energy is its cell's less the perfect cell's, with its electrons exchanged at the valence band's top and no reservoir for its atoms. Its nearest atoms are in Å from its middle. An atom's moment is the spin in its share of the cell, which can be a neighbour's dangling bond's. A small v is a vacancy.", "notes_with_values_in_HSE06_unless_they_name_another_method": [], "band_gap_eV": {"HSE06": 1.14, "r2SCAN": 0.77}, "binding_energies": {"at_fixed_charge": [{"reaction": "Se_Si(0) + H_i(+1) → Se_Si–H_i(+1)", "binding_eV": {"HSE06": 1.97, "r2SCAN": 1.71, "r2SCAN_in_the_large_cell": 1.7}}, {"reaction": "Se_Si(+1) + H_i(-1) → Se_Si–H_i(0)", "binding_eV": {"HSE06": 1.56, "r2SCAN": 1.49, "r2SCAN_in_the_large_cell": 1.52}}], "by_fermi_level_in_HSE06": [{"fermi_level": "the valence band's top", "reaction": "Se_Si(+2) + H_i(+1) + 2 e⁻ → Se_Si–H_i(+1)", "binding_eV": {"HSE06": 0.53}}, {"fermi_level": "mid-gap", "reaction": "Se_Si(+1) + H_i(+1) + e⁻ → Se_Si–H_i(+1)", "binding_eV": {"HSE06": 1.64}}, {"fermi_level": "the conduction band's bottom", "reaction": "Se_Si(0) + H_i(-1) → Se_Si–H_i(0) + e⁻", "binding_eV": {"HSE06": 1.31}}], "between_neutral_defects_in_HSE06": {"binding_eV": {"HSE06": 1.82}, "with_their_carriers_in_the_crystal": []}}, "stable_charges_in_HSE06": [1, 0], "charge_transition_levels": [{"transition": "(+1/0)", "above_valence_band_eV": {"HSE06": 1.1, "r2SCAN": 0.76, "r2SCAN_in_the_large_cell": 0.73}, "below_conduction_band_in_HSE06_eV": 0.04}], "parts_alone": {"Se_Si": {"stable_charges_in_HSE06": [2, 1, 0], "charge_transition_levels": [{"transition": "(+2/+1)", "above_valence_band_eV": {"HSE06": 0.54, "r2SCAN": 0.22, "r2SCAN_in_the_large_cell": 0.22}, "below_conduction_band_in_HSE06_eV": 0.61}, {"transition": "(+1/0)", "above_valence_band_eV": {"HSE06": 0.9, "r2SCAN": 0.58, "r2SCAN_in_the_large_cell": 0.57}, "below_conduction_band_in_HSE06_eV": 0.24}]}, "H_i": {"stable_charges_in_HSE06": [1, -1], "charge_transition_levels": [{"transition": "(+1/-1)", "above_valence_band_eV": {"HSE06": 0.8, "r2SCAN": 0.56, "r2SCAN_in_the_large_cell": 0.56}, "below_conduction_band_in_HSE06_eV": 0.35}], "levels_of_metastable_charges_between": [{"transition": "(+1/0)", "above_valence_band_eV": {"HSE06": 0.95, "r2SCAN": 0.62, "r2SCAN_in_the_large_cell": 0.59}, "below_conduction_band_in_HSE06_eV": 0.2}, {"transition": "(0/-1)", "above_valence_band_eV": {"HSE06": 0.64, "r2SCAN": 0.5, "r2SCAN_in_the_large_cell": 0.52}, "below_conduction_band_in_HSE06_eV": 0.5}]}}, "states": [{"method": "HSE06, with r²SCAN's change to the finer mesh in its energy", "charge": 1, "stable_for_fermi_levels_eV": [0.0, 1.1], "net_spin_μB": 0, "structure": "One Se lies on a 4-fold site of Si, with 3 Si at 2.44 Å. One H lies between the sites, with 1 Si at 1.52 Å. Those two atoms are 4.68 Å apart.", "energy_eV": {"HSE06": -4849.546}, "of_which_Kumagai_Oba_correction_eV": 0.128, "nearest_atoms": ["Se -1.35 1.35 -1.35", "H 1.35 -1.35 1.35", "Si 0.47 -0.47 0.47", "Si -2.77 -0.05 -2.76", "Si -2.77 2.76 0.05", "Si 0.04 2.76 -2.76", "Si 2.79 -0.01 2.80", "Si 2.79 -2.80 0.01", "Si 0.00 -2.79 2.79", "Si 1.45 1.39 1.46", "Si 1.45 -1.46 -1.39", "Si 4.11 -1.39 1.39", "Si -1.40 -1.46 1.46", "Si 1.38 -1.39 4.11", "Si 1.38 -4.11 1.39"], "next_state_found": {"method": "HSE06", "higher_by_eV": {"HSE06": 0.34}, "net_spin_μB": 0, "structure": "One H lies between the sites, with 1 Si at 1.47 Å. One Se lies between the sites, with 1 H at 2.25 Å and 3 Si at 2.40 Å. A 4-fold site of Si is empty, 1.19 Å from the H and 1.06 Å from the Se. Those two atoms are 2.25 Å apart."}}, {"method": "HSE06, with r²SCAN's change to the finer mesh in its energy", "charge": 0, "stable_for_fermi_levels_eV": [1.1, 1.14], "net_spin_μB": 1, "structure": "One Se lies on a 4-fold site of Si, with 3 Si at 2.45 Å. One H lies between the sites, with 1 Si at 1.53 Å. Those two atoms are 4.72 Å apart. No atom near it has a moment of 0.1 μB.", "energy_eV": {"HSE06": -4848.445}, "of_which_Kumagai_Oba_correction_eV": 0, "nearest_atoms": ["Se 1.36 1.36 -1.36", "H -1.36 -1.36 1.36", "Si -0.48 -0.48 0.48", "Si -0.02 -2.80 2.80", "Si -2.80 -2.80 0.02", "Si -2.80 -0.02 2.80", "Si 2.75 -0.09 -2.75", "Si 2.75 2.75 0.10", "Si -0.10 2.75 -2.75", "Si 1.38 -1.46 1.46", "Si -1.47 -1.46 -1.38", "Si -1.46 1.38 1.46", "Si -1.40 -4.12 1.40", "Si -1.40 -1.40 4.12", "Si -4.12 -1.40 1.40"], "next_state_found": {"method": "HSE06, with r²SCAN's change to the finer mesh in its energy", "higher_by_eV": {"HSE06": 0.23}, "net_spin_μB": 1, "structure": "One Se lies 0.99 Å from a 4-fold site of Si, with 1 H at 2.19 Å and 3 Si at 2.42 Å. One H lies between the sites, with 1 Si at 1.47 Å. Those two atoms are 2.19 Å apart. Its largest moments, in μB, are 0.11 on Si, 0.11 on Si and 0.11 on Si."}}, {"method": "HSE06, with r²SCAN's change to the finer mesh in its energy", "charge": -1, "stable_for_fermi_levels_eV": null, "net_spin_μB": 0, "structure": "One Se lies on a 4-fold site of Si, with 3 Si at 2.45 to 2.46 Å. One H lies between the sites, with 1 Si at 1.53 Å. Those two atoms are 4.76 Å apart.", "energy_eV": {"HSE06": -4847.117}, "of_which_Kumagai_Oba_correction_eV": 0.042}], "search": {"charges_tried": [-3, -2, -1, 0, 1, 2, 3, 4, 5], "r2SCAN_relaxations_in_the_small_cell": 436, "r2SCAN_relaxations_in_the_main_cell": 22, "HSE06_relaxations": 6}, "host_crystal": {"lattice": "relaxed in r²SCAN", "primitive_cell_Å": ["0.0000 2.7221 -2.7221", "-2.7221 -2.7221 0.0000", "0.0000 2.7221 2.7221"], "atoms_Å": ["Si -2.0415 0.6805 -2.0416", "Si -0.6805 2.0416 2.0416"], "static_permittivity_in_r2SCAN_xx_yy_zz": [11.7, 11.7, 11.7], "supercells": {"small": {"atoms": 64, "nearest_image_Å": 10.9}, "main": {"atoms": 216, "nearest_image_Å": 16.3, "matrix": [[-3, -6, -3], [-3, 0, 3], [-3, 0, -3]], "k_point": [0.23, -0.23, -0.25]}, "large": {"atoms": 512, "nearest_image_Å": 21.8}}}, "run_times": ["search of many r²SCAN relaxations, four at a time, in the small cell, 13 runs (64 to 65 atoms): 483 to 1,173 s each on 16 vCPUs (AMD EPYC).", "r²SCAN relaxation, in the main cell, 23 runs: 70 to 656 s each on 8 vCPUs (AMD EPYC, Intel Xeon).", "HSE06 band edges, in the primitive cell (2 atoms): 7 s on 32 vCPUs (AMD EPYC).", "r²SCAN band edges, in the primitive cell, 2 runs (2 atoms): 6 to 14 s each on 32 vCPUs (AMD EPYC).", "HSE06 relaxation, in the main cell, 7 runs: 7 to 17 s each on one H100.", "r²SCAN single point, in the main cell on 2×2×2 k-points, 14 runs: 87 to 317 s each on 16 vCPUs (AMD EPYC).", "r²SCAN single point, in the main cell, 5 runs: 60 to 178 s each on 8 vCPUs (AMD EPYC, Intel Xeon).", "r²SCAN relaxation, in the large cell: 113 s on 32 vCPUs (AMD EPYC).", "r²SCAN relaxation, in the large cell, 3 runs: 9 to 18 s each on one H100."]}